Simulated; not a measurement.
{"formula": "SrZn2Sb2", "space_group": "P-3m1", "property": "Seebeck coefficient against doping and temperature", "of": {"carriers": "holes"}, "method": {"name": "Boltzmann equation at a constant relaxation time, on HSE06's bands with spin–orbit coupling, as our own script fitted them to its levels and r²SCAN's", "program": "The DFT code and BoltzTraP2 26.3.1", "known_error": "In our tests on five undoped semimetals at 300 K, it had the wrong sign in two, and missed the measured coefficients by 8 to 79 μV/K, while it gave another, Fe₂VAl, a false gap of about 1 eV. In later tests with the DFT code on ScAs and WSi₂, whose bands overlap by over 1 eV, it had the right signs, and missed their small coefficients by up to 7 μV/K. Our only test on a doped crystal whose bands overlap by over 0.1 eV in r²SCAN was Cu₃SbSe₄, which is really a semiconductor, and there it missed measured coefficients by up to 370 μV/K."}, "notes": ["BoltzTraP2 interpolated the bands from 220 k-points that symmetry leaves distinct, and misses further points near the edges by about 4 meV.", "Each mass is that of one parabolic band with as many holes and the same conductivity or Seebeck coefficient. Those are of the holes alone, and count the undoped crystal's own among them.", "The values without an axis are for grains of all orientations side by side.", "While one sign of carrier conducts, the coefficient depends on how the relaxation time changes with energy, and not on its length. The second set of values has scattering in proportion to the density of states, which in doped crystals missed measurements by more, nearly always falling short, and sometimes had the wrong sign.", "The highest power factor is sought among the dopings of 10¹⁷ to 10²¹ per cm³ that give the coefficient the carriers' own sign, and leave the Fermi level within 0.5 eV of the gap.", "Doping only moves the Fermi level in the static crystal's bands, which is crude at 10²¹ per cm³. Phonon drag and polarons are left out, and whether the crystal can be so doped or so heated isn't calculated."], "caution": "Some of these results are doubtful; see the notes after them.", "values": {"net_doping_per_cm3": [1e+18, 1e+19, 1e+20, 1e+21], "seebeck_coefficient_microvolt_per_K": {"300 K": [233, 172, 51, null], "600 K": [-57, 155, 101, null], "900 K": [-76, 14, 136, null]}, "seebeck_coefficient_with_scattering_by_density_of_states_microvolt_per_K": {"300 K": [151, 52, 18, null], "600 K": [-50, 70, 47, null], "900 K": [-82, -32, 62, null]}, "seebeck_coefficient_by_axis_microvolt_per_K": {"a": {"300 K": [210, 173, 49, null], "600 K": [-113, 120, 98, null], "900 K": [-124, -42, 129, null]}, "c": {"300 K": [293, 171, 55, null], "600 K": [310, 253, 108, null], "900 K": [274, 264, 150, null]}}, "conductivity_over_relaxation_time_1e18_per_ohm_m_s": {"300 K": [0.18, 1.2, 9.7, null], "600 K": [1.0, 1.4, 9.3, null], "900 K": [2.9, 2.8, 8.9, null]}, "conductivity_over_relaxation_time_by_axis_1e18_per_ohm_m_s": {"a": {"300 K": [0.19, 1.3, 10, null], "600 K": [1.4, 1.6, 9.5, null], "900 K": [3.9, 3.5, 9.1, null]}, "c": {"300 K": [0.15, 1.1, 9.2, null], "600 K": [0.42, 1.1, 8.9, null], "900 K": [1.1, 1.5, 8.5, null]}}, "undoped_seebeck_coefficient_microvolt_per_K": {"300 K": -96, "600 K": -92, "900 K": -85}, "undoped_seebeck_coefficient_with_scattering_by_density_of_states_microvolt_per_K": {"300 K": 79, "600 K": -73, "900 K": -87}, "undoped_seebeck_coefficient_by_axis_microvolt_per_K": {"a": {"300 K": -170, "600 K": -143, "900 K": -132}, "c": {"300 K": 351, "600 K": 313, "900 K": 274}}, "undoped_conductivity_over_relaxation_time_1e18_per_ohm_m_s": {"300 K": 0.1, "600 K": 1.1, "900 K": 3.0}, "undoped_conductivity_over_relaxation_time_by_axis_1e18_per_ohm_m_s": {"a": {"300 K": 0.13, "600 K": 1.4, "900 K": 3.9}, "c": {"300 K": 0.044, "600 K": 0.36, "900 K": 1.0}}, "undoped_carriers_of_each_sign_per_cm3": {"300 K": 2.7e+17, "600 K": 3.3e+18, "900 K": 1e+19}, "fermi_level_below_the_valence_band_top_eV": {"300 K": [-0.01, 0.06, 0.22, null], "600 K": [-0.05, 0.01, 0.2, null], "900 K": [-0.06, -0.02, 0.17, null]}, "conductivity_mass_in_electron_masses": {"300 K": [0.19, 0.23, 0.29, null], "600 K": [0.25, 0.25, 0.3, null], "900 K": [0.28, 0.29, 0.32, null]}, "seebeck_mass_in_electron_masses": {"300 K": [0.25, 0.35, 0.37, null], "600 K": [0.35, 0.36, 0.4, null], "900 K": [0.39, 0.39, 0.42, null]}, "highest_power_factor_over_relaxation_time_1e10_W_per_m_K2_s": {"300 K": 4.1, "600 K": 9.8, "900 K": 18}, "doping_at_that_power_factor_per_cm3": {"300 K": 2e+19, "600 K": 6e+19, "900 K": 2e+20}, "seebeck_coefficient_at_that_power_factor_microvolt_per_K": {"300 K": 130, "600 K": 125, "900 K": 109}, "gap_of_these_bands_eV": 0.13}, "structure": {"cell": {"a": 4.486, "c": 7.684}, "sites": [["Sr", "1a", 0, 0, 0], ["Zn", "2d", "1/3", "2/3", 0.3669], ["Sb", "2d", "1/3", "2/3", 0.729]], "relaxed_in": "r²SCAN+rVV10", "starting_structure": "a measured one from the Crystallography Open Database"}, "ground_state": {"method": "r²SCAN+rVV10", "program": "dft", "energy_above_hull_meV_per_atom": 0, "magnetic_order": "none"}, "notes_on_the_results": {"notes": ["The bands are r²SCAN's, corrected by a fit to HSE06's own levels at 54 k-points. Near the edges the fit misses a point that is left out of it by about 18 meV, on average.", "The bands have a gap of 0.13 eV, against an overlap of 0.14 eV in r²SCAN with spin–orbit coupling. A narrow gap or an overlap can change much with the method, and these results with it.", "Within 0.3 eV of their top, the valence bands have maxima at Γ (one valley) and at Γ (one valley, 0.06 eV lower).", "If the real crystal has a gap, even HSE06 may leave it too narrow or closed, since the structure was relaxed without one, which can move the bonds that set it.", "The undoped crystal's own electrons and holes change the coefficient by 10 μV/K or more up to 10¹⁸ per cm³ at 300 K, up to 10¹⁹ at 600 K and up to 10¹⁹ at 900 K, and the second set's often at heavier doping and lower temperature too. Those values, of which some even have their sign reversed, hang on the gap, and on giving electrons and holes the same relaxation time.", "The undoped values hang on the gap, and the coefficient above all on the assumption that electrons and holes have the same relaxation time. At 300 K the two sets disagree even in its sign, so the bands alone don't settle it.", "A null Seebeck coefficient at one doping is where the Fermi level would lie over 0.5 eV beyond the gap, which wasn't calculated.", "The remaining notes are on the crystal's structure and ground state.", "Learned potentials relaxed some other structures of this formula and put them higher, and DFT didn't calculate them, so one may still be lower.", "The ground state's bands, in r²SCAN+rVV10, touch or overlap only slightly, and that functional can close a real gap."]}, "run_times": {"this_property": ["r²SCAN single point, 2 runs (5 atoms): 6 s (75 k-points) and 9 s (847 k-points) on 4 vCPUs (AMD EPYC).", "r²SCAN single point with band energies, 2 runs (5 atoms, 375 k-points): 7 s (bands at 9 k-points) and 15 s (bands at 203 k-points) on 4 vCPUs (AMD EPYC).", "r²SCAN single point with band energies (5 atoms, 375 k-points, bands at 679 k-points): 8 s on 16 vCPUs (AMD EPYC).", "r²SCAN+SOC single point with band energies, 5 runs (5 atoms, 450 k-points): from 7 s (bands at 12 k-points) to 24 s (bands at 114 k-points) on 16 vCPUs (AMD EPYC), summing to 64 s.", "Gaussian-process model of a hybrid's correction to the bands, 4 runs: 2 s each on 4 vCPUs (Intel Xeon), summing to 8 s.", "HSE06+SOC single point with band energies, 3 runs (5 atoms, 75 k-points, light settings): from 62 s (bands at 12 k-points) to 2.2 min (bands at 18 k-points) on 16 vCPUs, summing to 4.4 min.", "BoltzTraP2, band interpolation and Boltzmann transport (5 atoms, 5 bands, 220 irreducible k-points): 15 s on 4 vCPUs (Intel Xeon).", "BoltzTraP2, band interpolation and search for valleys (5 atoms, 5 bands, 220 irreducible k-points): 13 s on 4 vCPUs (Intel Xeon).", "Together these used 95 vCPU-minutes."]}}